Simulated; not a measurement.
{"formula": "ScCo4Si2", "space_group": "P4_2/mnm", "property": "orbital make-up of the electronic states", "method": {"name": "r²SCAN, with Löwdin's projections of the states", "program": "our DFT code", "known_error": "In our tests on 61 crystals, our DFT code and VASP agreed within 0.05 eV on a centre and 1 point on a share nine times in ten, but another choice of orbitals often changes a share by 10 to 60% of itself, and typically moves a centre by 0.1 eV, or by 0.3 for an early metal's d and 0.7 for a metal's p."}, "notes": ["Our DFT code projects the states on free atoms' orbitals, made orthogonal by Löwdin's method, and our own script averages over energy, so counts and shares are approximate.", "A shell's centre is the mean energy of the middle 80% of its filled states, over all its element's atoms, and its marks are the means around their 10% and 90% points. Its count includes its share of the bonds, so a formally empty shell has one too.", "Energies are from the Fermi level, and states are counted down to −12 eV, or −17 for Sc 3d and Si 3p. A shell may have gaps between its marks, so its centre is a mean and needn't be a level. Weight in a distant band can pull a mark far out, and the centre too.", "Densities of states are of both spins, and are converged to about 5%, except beside narrow peaks and in dips. Those at the Fermi level are averaged over about 0.1 eV, so beside a steep edge they take in its tail.", "The rest of the states lies in shells that aren't named, such as most elements' outer s, or in no orbital, as between the atoms. Most metals' empty p shells aren't projected on, so their neighbours' counts and shares take in part of that weight.", "The d shell of Sc is wide enough to take in part of the neighbours' states, so its weight in the filled states and at the Fermi level can be too high.", "The remaining notes are on the crystal's structure and ground state.", "r²SCAN puts the magnetic metals Cr, Fe and Co too low in energy beside many of their compounds, so one that has been made can seem unstable, most of all where that element is among its competing phases.", "r²SCAN can give a metal moments that are too large, or that the real one lacks, and can choose the wrong order."], "values": {"filled_shells": {"Sc 3d": {"electrons_per_atom": 2.0, "centre_eV": -2.33, "lower_mark_eV": -6.8, "upper_mark_eV": -0.3}, "Co 3d": {"electrons_per_atom": 7.8, "centre_eV": -2.59, "lower_mark_eV": -4.6, "upper_mark_eV": -0.9}, "Si 3p": {"electrons_per_atom": 3.2, "centre_eV": -3.96, "lower_mark_eV": -6.2, "upper_mark_eV": -1.0}}, "states_at_the_fermi_level_per_eV_per_atom": 0.66, "mean_states_per_eV_per_atom_in_ranges_from_the_fermi_level": {"−1.5 to 0 eV": 0.89, "−0.3 to 0 eV": 0.73, "0 to 0.3 eV": 0.74, "0 to 1.5 eV": 0.76}, "shares_at_the_fermi_level_percent": {"Co 3d": 71, "Sc 3d": 12, "Si 3p": 11, "the rest": 6}, "states_at_the_fermi_level_per_eV_per_atom_of_its_element": {"Sc 3d": 0.55, "Co 3d": 0.82, "Si 3p": 0.26}}, "structure": {"cell": {"a": 6.828, "c": 3.777}, "sites": [["Sc", "2a", 0, 0, 0], ["Co", "8i", 0.1511, 0.5943, 0], ["Si", "4f", 0.2848, 0.2848, 0]], "relaxed_in": "r²SCAN", "starting_structure": "a calculated one, made by putting other elements into a structure from the Materials Project or the Crystallography Open Database and relaxing it with the learned potential PET-OMat"}, "ground_state": {"method": "r²SCAN", "program": "our DFT code", "energy_above_hull_meV_per_atom": 61, "magnetic_order": "ferromagnetic"}, "notes_on_the_results": {"notes": ["Within 1.5 eV of the Fermi level the density of states, per eV and atom and averaged over about 0.1 eV, is highest (1.45) at −1.10 eV. Within 1.5 eV of the Fermi level it is lowest (0.52) at +1.20 eV."]}, "run_times": {"this_property": ["Our DFT code, r²SCAN single point with density of states (14 atoms, 250 k-points, 1,700-point k-mesh for the density of states, spin-polarised): 47 s on 16 vCPUs (AMD EPYC)."]}}